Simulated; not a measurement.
{"formula": "Sc2IrAgGa4", "space_group": "Amm2", "property": "plasma frequency and Fermi velocity", "method": {"name": "r²SCAN", "program": "Our DFT code and BoltzTraP2 26.3.1", "known_error": "In our tests on 28 metals, its plasma frequencies missed the measured ones by 13% in the median and were mostly too high, most of all in the magnets Fe and FeSn, at 1.7 and 2.6 times the measured."}, "notes": ["BoltzTraP2 interpolated the bands from 684 irreducible k-points. The sums over the Fermi surface are at 300 K, without spin–orbit coupling. The plasma frequency is Drude's, unscreened. All electrons are taken to have one mean free path λ, which isn't calculated. Correlations that make electrons heavier are left out."], "structure": {"cell": {"a": 6.511, "b": 4.248, "c": 9.866}, "sites": [["Sc", "2a", 0, 0, 0], ["Sc", "2b", 0.5, 0, 0.168], ["Ir", "2a", 0, 0, 0.2849], ["Ag", "2b", 0.5, 0, 0.8799], ["Ga", "4c", 0.1965, 0, 0.7083], ["Ga", "4c", 0.2957, 0, 0.4546]], "relaxed_in": "r²SCAN", "starting_structure": "a calculated one from the Open Quantum Materials Database"}, "values": {"plasma_frequency_eV": 3.74, "rms_fermi_velocity_1e5_m_per_s": 4.77, "resistivity_times_mean_free_path_1e-16_ohm_m2": 17.8, "lowest_plasma_frequency_eV": 3.0, "highest_plasma_frequency_eV": 4.61, "resistivity_times_mean_free_path_along_best_axis_1e-16_ohm_m2": 12.3, "resistivity_times_mean_free_path_along_worst_axis_1e-16_ohm_m2": 25.1}, "ground_state": {"method": "r²SCAN", "program": "our DFT code", "energy_above_hull_meV_per_atom": 72, "magnetic_order": "none"}, "repeats": [{"of": "a sum over the Fermi surface", "report": ["Fermi surface at 300 K, on the structure that our DFT code relaxed, by BoltzTraP2 on VASP's bands in r²SCAN without spin–orbit coupling.", "The plasma frequency is 4.62 eV along b, 3.43 along c and 3.00 along a, with a root mean square of 3.75. The root-mean-square velocity is 4.78 × 10⁵ m/s. On its own k-mesh and at 300 K, this sum has 0.40 states per eV and atom at the Fermi level.", "With one mean free path for all electrons, the resistivity times that path is 12.3 × 10⁻¹⁶ Ω m² along b, 21.1 along c and 25.1 along a, with a harmonic mean of 17.8.", "Each run chooses its own uniform k-mesh, which here has 4,200 points, so part of any difference from another run may be the mesh's."], "run_times": {"this_calculation": ["BoltzTraP2, band interpolation and Boltzmann transport, 3 runs (8 atoms, 6 bands): from 4 s (108 irreducible k-points) to 10 s (684 irreducible k-points) on 4 vCPUs (AMD EPYC), summing to 18 s."]}}], "notes_on_the_results": {"notes": ["The plasma frequency is 4.61 eV along b, 3.43 along c and 3.00 along a, with a root mean square of 3.74. On their own k-mesh, these sums have 0.40 states per eV and atom at the Fermi level.", "The resistivity times λ is 12.3 × 10⁻¹⁶ Ω m² along b, 21.1 along c and 25.1 along a, with a harmonic mean of 17.8."]}, "run_times": {"this_property": ["Our DFT code, r²SCAN single point with band energies (8 atoms, 320 k-points, bands at 108 k-points): 25 s on 4 vCPUs (AMD EPYC).", "Our DFT code, r²SCAN single point with band energies, 4 runs (8 atoms, 320 k-points): from 15 s (bands at 261 k-points) to 19 s (bands at 684 k-points) on 16 vCPUs (AMD EPYC), summing to 69 s.", "BoltzTraP2, band interpolation and Boltzmann transport, 3 runs (8 atoms, 6 bands): from 4 s (108 irreducible k-points) to 8 s (684 irreducible k-points) on 4 vCPUs (AMD EPYC), summing to 18 s.", "Together these used 21 vCPU-minutes."]}}